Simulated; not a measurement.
{"formula": "Ca2MnNpO6", "space_group": "R-3", "property": "refractive index and optical absorption", "method": {"name": "r²SCAN+U by independent particles, moved to HSE06's gap, without excitons, local fields, phonons or spin–orbit coupling", "program": "dft", "known_error": "We have no test on magnets, and in our tests on 54 other crystals with direct gaps over 1.2 eV, it missed the refractive index measured below the gap by 3% on average."}, "notes": ["In a magnet one shift for all transitions is crude, and those within an ion's own shell, which colour many such crystals, are missing. With Np, spin–orbit coupling could lower the edge by anything from almost nothing to about 1.2 eV, and no value from this spectrum is corrected for that. If p, d or f levels of Np form a band edge, spin–orbit coupling mixes them, which can brighten a weak or forbidden transition, though not one that parity forbids. r²SCAN+U misplaces the f levels of Np, so the transitions from or to them are unreliable.", "Spin–orbit coupling, which is left out, splits a partly filled f shell, and may change the gap and this spectrum markedly.", "The onsets share the error of HSE06's gap. We have no test on such magnets, and in our tests on four magnetic dioxides of actinides HSE06 missed the measured gap by 0.3 eV on average.", "Coordinates of k are in the reciprocal axes of the conventional cell.", "The remaining notes are on the crystal's structure and ground state.", "A partly filled 5f shell has several states in r²SCAN, and a calculation can end in one that is up to 0.1 eV per atom above the lowest, with another gap and another ranking of the magnetic orders.", "The ground state's moments on neptunium are the spins alone, without the orbital moments that spin–orbit coupling brings. The real moments on neptunium, and their order, may be quite different, or they may vanish.", "r²SCAN puts the filled 5f levels of neptunium too high and the empty ones too low, so the real gap may be much wider than r²SCAN's, as it was by 1.5 to 2 eV in our tests of three dioxides.", "r²SCAN+U can choose the wrong magnetic order, or give one to a crystal that really has none."], "structure": {"cell": {"a": 5.735, "c": 13.959}, "sites": [["Ca", "6c", 0, 0, 0.2293], ["Mn", "3a", 0, 0, 0], ["Np", "3b", 0, 0, 0.5], ["O", "18f", 0.003, 0.4039, 0.7548]], "relaxed_in": "r²SCAN+U (U = 1.7 eV on Mn)", "starting_structure": "a calculated one from the Alexandria database"}, "values": {"refractive_index_at_long_wavelengths": 2.35, "electronic_permittivity": 5.54, "refractive_index_at_589_nm": 2.83, "refractive_index_at_589_nm_by_polarisation": {"across c": 2.84, "along c": 2.82}, "birefringence_at_long_wavelengths": 0.094, "birefringence_at_589_nm": 0.028, "abbe_number": null, "onset_of_direct_absorption_at_1_per_μm_eV": 2.22, "onset_above_band_gap_eV": 0.19, "onset_of_direct_absorption_at_10_per_μm_eV": 2.3, "direct_absorption_at_589_nm_per_μm": 0, "efficiency_of_an_ideal_solar_cell_0.5_μm_thick_by_direct_absorption_percent": 16.5}, "ground_state": {"method": "r²SCAN+U", "program": "dft", "energy_above_hull_meV_per_atom": 53, "magnetic_order": "ferromagnetic"}, "notes_on_the_results": {"notes": ["Every transition is moved up by 0.85 eV, which makes the least direct gap 2.20 eV, as in HSE06. The band gap in HSE06 is 2.03 eV, and without phonons nothing is absorbed between the two.", "The transition across r²SCAN+U's least direct gap, at the zone-boundary point k = (0, 0, 1.5), is forbidden or nearly so: its Kane energy 2|p|²/m is under 0.01 eV. No transition at that point up to 3.0 eV higher has a mean Kane energy of 1 eV.", "The polarisations' onsets lie close together: their spread, from where one reaches 1 per μm to where all do, is 0.03 eV.", "Up to 9 eV, the mean ε₂, smoothed by 0.1 eV, has peaks of 7.4 at 3.1 eV, 2.9 at 4.8 eV, 3.1 at 6.2 eV and 5.2 at 8.7 eV.", "The mean index rises by 0.2660 from 656 to 486 nm, for an Abbe number of 6.9, which doesn't count, since the crystal absorbs at or near those wavelengths.", "Sunlight (AM1.5G) offers 13.9 mA/cm² above the band gap of 2.03 eV, of which a film 500 nm thick on a mirror, with no reflection at its front, absorbs 10.4 by direct transitions. With only the radiative loss of a perfect absorber with that gap, a film's efficiency would be 16.5%."]}, "run_times": {"this_property": ["HSE06 single point, 2 runs (10 atoms, 4×4×4 k-mesh, spin-polarised): 36 to 47 s each on 16 vCPUs (Intel Xeon).", "PBEsol+U single point, 2 runs (10 atoms, 3×3×3 k-mesh, spin-polarised): 8 to 9 s each on 4 vCPUs (Intel Xeon).", "PBEsol+U search for the lowest filling of the orbitals (10 atoms, 3×3×3 k-mesh, spin-polarised, light settings): 98 s on 4 vCPUs (Intel Xeon).", "r²SCAN+U single point with independent-particle optics, 2 runs (10 atoms, 7×7×7 k-mesh, spin-polarised): 18 s (1 k-point for the optics, 41 empty bands) and 1.8 min (57 empty bands, k·p interpolation between the k-points) on 16 vCPUs (Intel Xeon).", "Together these used 63 vCPU-minutes."]}}